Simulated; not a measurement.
{"formula": "La2WO6", "space_group": "P2_12_12_1", "property": "surface energy and band edges", "of": {"face": "(1 0 0)", "termination": "half a plane of La4O2, with 4 O at 0.55 Å beneath it as cut"}, "method": {"name": "r²SCAN on a slab, with HSE06 for the band edges that are marked so", "program": "dft", "known_error": "In our tests on ten faces, ionisation energies were on average 0.4 eV off in HSE06 and 0.8 in r²SCAN, and up to 1.1 and 1.7 too low (MgO), and seven faces' affinities 0.3 and 0.4 eV off on average, and up to 0.9 and 1.2; the surface energy is untested."}, "notes": ["The band edges are the crystal's own, and leave out the face's states in the gap.", "The cut leaves half of one plane on each side, and a face that ends in a whole plane can have very different values.", "The cut breaks 22.5 La–O (2.42 to 3.25 Å) and 1.5 W–O (2.28 Å) bonds per nm², for the two new faces together.", "The slab is bare and stoichiometric. A learned potential (PET-OMat) chose its cut and starting positions, from which r²SCAN relaxed it, with its middle held. A reconstruction may have been missed.", "The values leave out spin–orbit coupling.", "The remaining notes are on the crystal's structure and ground state.", "In a wide-gap oxide of Ti, V, Nb, Ta, Mo or W, the gap in r²SCAN is typically 0 to 15% below the measured edge of absorption, by our tests."], "caution": "Some of these results are doubtful; see the notes after them.", "structure": {"cell": {"a": 7.517, "b": 10.39, "c": 12.809}, "sites": [["La", "4a", 0.02, 0.2229, 0.4131], ["La", "4a", 0.0676, 0.0844, 0.9154], ["La", "4a", 0.2367, 0.0476, 0.1739], ["La", "4a", 0.2387, 0.5544, 0.3657], ["W", "4a", 0.0353, 0.3778, 0.1308], ["W", "4a", 0.051, 0.7287, 0.819], ["O", "4a", 0.0011, 0.2928, 0.8162], ["O", "4a", 0.0227, 0.5576, 0.7701], ["O", "4a", 0.0256, 0.2033, 0.081], ["O", "4a", 0.0286, 0.9433, 0.0704], ["O", "4a", 0.0496, 0.5451, 0.2069], ["O", "4a", 0.0986, 0.9474, 0.4814], ["O", "4a", 0.1514, 0.2485, 0.6107], ["O", "4a", 0.1746, 0.6571, 0.9351], ["O", "4a", 0.1747, 0.3042, 0.2485], ["O", "4a", 0.1768, 0.8821, 0.8505], ["O", "4a", 0.1788, 0.8518, 0.2943], ["O", "4a", 0.2509, 0.5897, 0.5556]], "relaxed_in": "r²SCAN", "starting_structure": "a calculated one from the Materials Project", "slab": {"atoms": 216, "thickness_A": 22.6, "surface_cell": {"a": 10.39, "b": 12.81, "gamma": 90.0}}}, "values": {"surface_energy_J_per_m2": 0.87, "ionisation_energy_eV": 5.74, "electron_affinity_eV": 2.02, "ionisation_energy_hse06_eV": 6.42, "electron_affinity_hse06_eV": 1.65, "gap_at_face_eV": 3.54, "filled_surface_states_above_valence_top_eV": 0.18, "tensile_surface_stress_averaged_over_directions_N_per_m": 0.0, "outer_atoms_move_out_from_slab_middle_A": {"La": {"least": -0.5, "greatest": -0.29}, "O": 0.1}}, "ground_state": {"method": "r²SCAN", "program": "dft", "energy_above_hull_meV_per_atom": 7, "magnetic_order": "none"}, "notes_on_the_results": {"notes": ["The surface stress isn't converged with thickness: a thinner slab gives 0.3 N/m.", "The remaining notes are on the crystal's structure and ground state.", "The crystal lies 7 meV per atom above another structure of this formula, one from the Materials Project in space group P2_12_12_1 too but with its atoms arranged differently."]}, "run_times": {"this_property": ["The learned potential PET-OMat, first guess at the structure, which DFT may not use (72 atoms): 13 s on 4 vCPUs (AMD EPYC).", "The learned potential PET-OMat, screening and relaxations of candidate slabs, 5 runs: from 10 s (at most 128 atoms) to 15 min (at most 200 atoms, 6 faces) on 16 vCPUs, summing to 30 min.", "r²SCAN relaxation in a fixed cell (72 atoms, 6 k-points, cell with vacuum, 7 steps): 5.3 min on 4 vCPUs (Intel Xeon Platinum 8259CL).", "r²SCAN relaxation in a fixed cell, 5 runs (cell with vacuum): from 1.8 min (72 atoms, 6 k-points, 7 steps) to 3.9 min (144 atoms, 4 k-points, 10 steps) on 16 vCPUs, summing to 15 min.", "r²SCAN single point, 14 runs: from 13 s (72 atoms, 12 k-points) to 5.9 min (144 atoms, 6 k-points, cell with vacuum) on 16 vCPUs, summing to 29 min.", "r²SCAN single point, 2 runs (144 atoms, 40 k-points, cell with vacuum): 5.9 to 13 min each on 32 vCPUs.", "r²SCAN single point with band energies, 5 runs: from 18 s (72 atoms, 8 k-points, bands at 1 k-point) to 10 min (216 atoms, 4 k-points, bands at 12 k-points, cell with vacuum) on 16 vCPUs (Intel Xeon), summing to 23 min.", "HSE06 single point with band energies (72 atoms, 4 k-points, bands at 5 k-points): 2.7 min on 32 vCPUs (Intel Xeon).", "HSE06 single point, 2 runs (cell with vacuum): 70 s (72 atoms, 4 k-points) and 4.5 min (144 atoms, 2 k-points) on 16 vCPUs.", "Together these used 39 vCPU-hours.", "These runs were for 5 cuts of its faces together."]}}